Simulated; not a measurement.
{"formula": "ScZrPdAu", "space_group": "F-43m", "property": "relaxed structure and formation energy", "method": {"name": "r²SCAN", "program": "our DFT code", "known_error": "On alloys and other crystals with few anions or none in our tests, it missed measured formation enthalpies by 0.05 eV per atom and volumes by 1.5% on average. Its competing phases and elements may have used any of our builds. Put on one zero, their energies agreed within 0.13 meV per atom in nine of ten, but about one magnetic run in fifty ended in another state."}, "notes": ["A learned potential took the relaxation's first steps, and DFT finished it. No distortion of lower symmetry was looked for, except any that an order of spins or orbitals brings, so the crystal may be unstable against one.", "The values with spin–orbit coupling rest on a further run, with no atom moved. All the others leave it out. In our tests on six compounds, our DFT code and VASP differed by 0.01 eV per atom on average in the coupling's effect on the formation energy.", "The hull is built from a list of measured and predicted phases of these elements, in the same method. Most of those were relaxed by a learned potential and then loosely by DFT, which in a few left the potential's cell as it was.", "In our tests the cohesive energies of 22 transition metals missed by 0.4 eV per atom on average, and a compound carries its elements' errors in proportion.", "The states at the Fermi level are averaged over about 0.1 eV.", "Our list of phases has no other structure of this formula, so none was compared."], "structure": {"cell": {"a": 6.724}, "sites": [["Sc", "4a", 0, 0, 0], ["Zr", "4b", 0.5, 0.5, 0.5], ["Pd", "4c", 0.25, 0.25, 0.25], ["Au", "4d", 0.75, 0.75, 0.75]], "relaxed_in": "r²SCAN", "before_relaxation": {"source": "a calculated one from the Alexandria database", "space_group": "F-43m", "cell": {"a": 6.76}, "sites": [["Sc", "4a", 0, 0, 0], ["Zr", "4b", 0.5, 0.5, 0.5], ["Pd", "4c", 0.25, 0.25, 0.25], ["Au", "4d", 0.75, 0.75, 0.75]]}}, "values": {"formation_energy_eV_per_atom": -0.691, "energy_above_hull_meV_per_atom": 79, "cohesive_energy_eV_per_atom": 5.0, "band_gap_eV": 0.0, "states_at_fermi_level_per_eV_per_atom": 0.88, "unenhanced_sommerfeld_coefficient_mJ_per_K2_per_mol_of_atoms": 2.09, "density_g_per_cm3": 9.6, "volume_Å3_per_atom": 19.0, "magnetic_order": "none", "formation_energy_with_spin_orbit_eV_per_atom": -0.714, "band_gap_with_spin_orbit_eV": 0.0, "states_at_fermi_level_with_spin_orbit_per_eV_per_atom": 0.83, "dimensions_of_bonding": 3, "is_polar": false, "nearest_neighbours_Å": {"Sc–Au": 2.91, "Sc–Pd": 2.91, "Zr–Pd": 2.91}, "neighbours": {"Sc": "4 Pd at 2.91 Å, 4 Au at 2.91 Å and 6 Zr at 3.36 Å", "Zr": "4 Pd at 2.91 Å, 4 Au at 2.91 Å and 6 Sc at 3.36 Å", "Pd": "4 Sc at 2.91 Å, 4 Zr at 2.91 Å and 6 Au at 3.36 Å", "Au": "4 Sc at 2.91 Å, 4 Zr at 2.91 Å and 6 Pd at 3.36 Å"}, "lowest_mixture_of_other_formulas": [{"formula": "ZrPd", "space_group": "Cmcm", "share_of_atoms": 0.5, "formation_energy_eV_per_atom": -0.68, "structure_is_from": "the Materials Project"}, {"formula": "ScAu", "space_group": "Cmcm", "share_of_atoms": 0.5, "formation_energy_eV_per_atom": -0.86, "structure_is_by_analogy": true}], "energy_above_that_mixture_meV_per_atom": 79}, "notes_on_the_results": {"notes": ["The formation energy is relative to hcp Sc (ferromagnetic in r²SCAN, unlike the real metal; the moments lower that metal by about 40 meV per Sc atom), ω-Zr (lower in r²SCAN than its usual form), fcc Pd (ferromagnetic in r²SCAN, unlike the real metal; the moments lower that metal by about 10 meV per Pd atom) and fcc Au.", "The ScAu in the mixture lies 5 meV per atom below a measured form, which is in space group Pm-3m (COD 1510291).", "No lower state came from starting with parallel or opposed spins."]}, "run_times": {"relaxation_and_ground_state": ["The learned potential PET-MAD, first guess at the structure, which DFT may not use (4 atoms): 9 s on 4 vCPUs (AMD EPYC).", "Our DFT code, r²SCAN single point, 13 runs: from 5 s (4 atoms, 432 k-points, spin-polarised, light settings) to 34 s (8 atoms, 256 k-points, spin-polarised, light settings) on 4 vCPUs (Intel Xeon), summing to 3.3 min.", "Our DFT code, r²SCAN relaxation, 2 runs (4 atoms, 4 steps): 14 s (8×8×8 k-mesh) and 24 s (14×14×14 k-mesh) on 4 vCPUs (Intel Xeon).", "Our DFT code, r²SCAN single point with band energies (4 atoms, 8×8×8 k-mesh, bands at 108 k-points): 17 s on 4 vCPUs (Intel Xeon).", "Our DFT code, r²SCAN single point with density of states (4 atoms, 12×12×12 k-mesh): 12 s on 4 vCPUs (Intel Xeon).", "Our DFT code, r²SCAN+SOC single point with density of states (4 atoms, 12×12×12 k-mesh): 13 s on 16 vCPUs (Intel Xeon).", "Together these used 22 vCPU-minutes."]}}